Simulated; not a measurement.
{"series": "infrared bands: dissociative adsorption, as the cover of the other sites changes (reaction: H₂O(g) → OH* + H*; crystal: Si; face: (001)-2×1; at the two atoms of one dimer (bare Si and bare Ge))", "what_changes": "the cover of the other sites", "about": "These values are gathered from the members' own records, and the series may have further members that aren't given here. A pair of members is compared in the methods that have both. The methods disagree on it if two put it in opposite orders, each by more than any stated margin, and it's otherwise too close to tell if one is within that margin. Signs are counted likewise. A percentage is null where the mean size is within the margin. Agreement between methods doesn't show that they're right.", "quantities": [{"quantity": "the harmonic wavenumber of the mean O–H stretch of OH on A, after the step, in cm⁻¹", "methods_and_checks": ["Plane-wave PAW DFT on slabs in VASP 6.6.1, with each method's force constants at its own minimum, for the atoms around the named group alone. In the quantity's name, M stands for an added group's central atom, A for one of the face's own atoms other than C, N, O or a chalcogen, and Hal for a halogen. A mean is over r²SCAN+rVV10's modes of that motion, by our code's assignment, whatever their phase or intensity, so neither it nor a highest mode need be where a member's band peaks. The other methods' modes are matched to those. Anharmonicity, which these values lack, lowers a stretch of H by about 4%, or more if it's hydrogen-bonded. Against 31 measured bands of groups on semiconductors, r²SCAN+rVV10's wavenumbers (with anharmonicity for stretches of H, and otherwise harmonic) are a median 0.6% off, or 12 cm⁻¹, with 12 too high. 30 are within 6%, and the worst is 7% off. Of 23 differences of 20 cm⁻¹ or more between like bands, 23 have the right sign, and their median error is 30%. That passed our marks, which were a median of 2.5%, nine in ten within 6%, four signs in five, and differences to 50%."], "members": [{"member": "H", "note": "Here it's the mean O–H stretch of OH on Si.", "r²SCAN+rVV10": 3813.0, "rev-vdW-DF2": 3673.0, "PBEsol": 3711.0}, {"member": "none", "note": "Here it's the mean O–H stretch of OH on Si.", "r²SCAN+rVV10": 3795.0, "rev-vdW-DF2": 3661.0, "PBEsol": 3683.0}], "agreement": {"margin": 10.0, "all methods": {"on_each_member's_sign": {"agree": 2, "disagree": 0}, "on_each_pair's_order": {"agree": 1, "disagree": 0}}, "rev-vdW-DF2 against r²SCAN+rVV10": {"on_each_member's_sign": {"agree": 2, "disagree": 0}, "on_each_pair's_order": {"agree": 1, "disagree": 0}, "mean_difference": -137.0, "mean_absolute_difference_as_percent_of_the_mean_size": 3.6, "mean_absolute_difference_in_changes_between_members_as_percent_of_their_mean_size": 33.3}, "PBEsol against r²SCAN+rVV10": {"on_each_member's_sign": {"agree": 2, "disagree": 0}, "on_each_pair's_order": {"agree": 1, "disagree": 0}, "mean_difference": -107.0, "mean_absolute_difference_as_percent_of_the_mean_size": 2.8, "mean_absolute_difference_in_changes_between_members_as_percent_of_their_mean_size": 55.6}}}, {"quantity": "the harmonic wavenumber of the highest heavy-atom stretch of OH on A, after the step, in cm⁻¹", "methods_and_checks": ["Plane-wave PAW DFT on slabs in VASP 6.6.1, with each method's force constants at its own minimum, for the atoms around the named group alone. In the quantity's name, M stands for an added group's central atom, A for one of the face's own atoms other than C, N, O or a chalcogen, and Hal for a halogen. A mean is over r²SCAN+rVV10's modes of that motion, by our code's assignment, whatever their phase or intensity, so neither it nor a highest mode need be where a member's band peaks. The other methods' modes are matched to those. Anharmonicity, which these values lack, lowers a stretch of H by about 4%, or more if it's hydrogen-bonded. Against 31 measured bands of groups on semiconductors, r²SCAN+rVV10's wavenumbers (with anharmonicity for stretches of H, and otherwise harmonic) are a median 0.6% off, or 12 cm⁻¹, with 12 too high. 30 are within 6%, and the worst is 7% off. Of 23 differences of 20 cm⁻¹ or more between like bands, 23 have the right sign, and their median error is 30%. That passed our marks, which were a median of 2.5%, nine in ten within 6%, four signs in five, and differences to 50%."], "members": [{"member": "H", "note": "Here it's the highest heavy-atom stretch of OH on Si.", "r²SCAN+rVV10": 884.0, "rev-vdW-DF2": 851.0, "PBEsol": 857.0}, {"member": "none", "note": "Here it's the highest heavy-atom stretch of OH on Si.", "r²SCAN+rVV10": 888.0, "rev-vdW-DF2": 857.0, "PBEsol": 861.0}], "agreement": {"margin": 10.0, "all methods": {"on_each_member's_sign": {"agree": 2, "disagree": 0}, "on_each_pair's_order": {"agree": 0, "disagree": 0, "too_close_to_tell": 1}}, "rev-vdW-DF2 against r²SCAN+rVV10": {"on_each_member's_sign": {"agree": 2, "disagree": 0}, "on_each_pair's_order": {"agree": 0, "disagree": 0, "too_close_to_tell": 1}, "mean_difference": -32.0, "mean_absolute_difference_as_percent_of_the_mean_size": 3.6, "mean_absolute_difference_in_changes_between_members_as_percent_of_their_mean_size": null}, "PBEsol against r²SCAN+rVV10": {"on_each_member's_sign": {"agree": 2, "disagree": 0}, "on_each_pair's_order": {"agree": 0, "disagree": 0, "too_close_to_tell": 1}, "mean_difference": -27.0, "mean_absolute_difference_as_percent_of_the_mean_size": 3.0, "mean_absolute_difference_in_changes_between_members_as_percent_of_their_mean_size": null}}}]}